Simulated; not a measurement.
{"property": "formation energy and charge levels of a defect in a 2D semiconductor or insulator", "host": "monolayer PtSe₂ (1T)", "formula": "PtSe2", "defect": "an interstitial of Nb inside the layer", "symbol": "Nb_i", "series": ["Interstitials in monolayer PtSe₂, with what is put in changing", "Monolayers with Nb as an interstitial, with the host changing"], "method": "Plane-wave PAW DFT in our DFT code, on a free-standing monolayer that repeats only in its plane, with no symmetry and no vibrations. r²SCAN+rVV10 made 90 rough relaxations in a cell of 36 sites at one k-point, from different sites, remade bonds, random moves and net spins, and from the lowest neutral shapes among 120 relaxations in a learned potential. The search had no starts from the learned potential PET-MAD. In 3,051 other cases its starts gave a neutral form over 0.1 eV (4% of a typical gap) below the other first starts' in 1.0%, and such a form of another defect in 2.4%. That test covered only neutral states. r²SCAN+rVV10 relaxed the lowest few at each charge in the main cell of 75 sites at Γ, and HSE06, which has no dispersion here, relaxed the lowest few of those, and each charge's shape at the next. r²SCAN+rVV10 also tried HSE06's lowest. rev-vdW-DF2 relaxed only r²SCAN+rVV10's lowest, or failing that HSE06's. Each of these three functionals has its own lattice, which is held. Forces were brought under 0.025 eV/Å. The charges from −2 to +2 were tried. The screened hybrid is a single point on HSE06's structure. It is r²SCAN with a share of exact exchange that follows the sheet's calculated screening, from 6% at short range to 100% at long range. Spin–orbit coupling is only in the values that name it, which are single points with any moment along the normal. Each listed charge's lowest state in the main cell was tested by our DFT code's search for lower electronic states. A charged cell is corrected to a lone defect by our own form of the dielectric-slab correction (after Komsa and others, Phys. Rev. X 4, 031044), with r²SCAN+rVV10's static polarisabilities and the far atoms' potentials.", "lab_check_and_known_error": "This kind missed its lab check for levels, sites and ionisation energies, and passed it for the type of doping. The levels were measured by tunnelling in Mo and W dichalcogenides on substrates, while these sheets are free, and are themselves uncertain by 0.1 to 0.35 eV. With spin–orbit shifts added, HSE06's one-electron levels missed 21 measured depths by 0.30 eV on average (14% of the gap, against a mark of 10%), mostly by being shallower, and ordered 87% of clearly different pairs rightly. Its charge transition levels missed 12 by 0.29 eV (15%), the screened hybrid's by 0.27 (14%), and both ordered only 55% rightly. HSE06 had the measured type of doping in 24 of 26 cases, and the site, shape or spin in 10 of 14, some of them measured on thicker crystals, and two hosts' ionisation energies missed by 3% on average. Before doubtful measurements were set aside those were 25 of 29, 10 of 15 and, for three hosts, 6%. No formation energy was checked against a measurement. In r²SCAN+rVV10, and mostly in Mo and W dichalcogenides, a cell about twice as large moved formation energies and levels by 0.02 eV on average (under 1% of the mean energy or gap), though a shallow carrier's can move by 0.2. In that functional VASP repeated 49 formation energies to 0.02 eV on average (0.7% of their mean size), and 99 levels to under 0.01 eV (0.3% of the gap). In 59 cases from across this kind, a search with three times the starts found an HSE06 state that was over 0.1 eV lower (4% of a typical gap) at 10 of 195 charges, by up to 0.85 eV, though at none in a Mo or W dichalcogenide.", "definitions": "A defect counts as named while its guests stay near their sites and no other atom leaves its own by most of a bond. Other defects of the same atoms, such as swaps, weren't searched in full. Charge transition levels are thermodynamic, between the lowest shapes and spins found at each charge, and include the weakly screened energy of charging a sheet in vacuum. Of the band gaps, only the screened hybrid's and G₀W₀'s have that energy too, so a level just beyond another method's edge (a negative depth) can be inside a free sheet's gap. The screened hybrid's depths can be a few tenths of an eV too large, as its gap is mostly wider than G₀W₀'s and lacks spin–orbit coupling. A substrate or a dielectric would narrow the gap, and make donors and acceptors shallower. A carrier spreads over the cell if its mean weight on the outer half of the atoms is over 60% of that on all. A charge that is only such a carrier isn't counted, and a method that doesn't hold a charge has no value for its levels. A defect that is positive at mid-gap acts as a donor, and one that is negative as an acceptor, while a neutral one may still be a deep trap. There two charges are given where a level lies within 0.1 eV, and a neutral defect's spread carrier counts as given up. The screening length is 2π times the in-plane polarisability. One-electron levels are Kohn–Sham eigenvalues above that method's valence band, aligned by the far atoms with no charge correction. They're among the ten bands on either side of the last filled one, less those that spread over the cell. Without spin or spin–orbit coupling each holds two electrons. HSE06's solid reservoirs have r²SCAN+rVV10's cells, which are scaled to its own minimum unless they hold layers, chains or molecules. In a limit that is rich in one of the host's elements, the monolayer sets the other's, and no further compound is considered. A method in which the monolayer is unstable against its elements has no such limits. Heights count from the bent sheet, and nearest atoms are in Å from the defect's middle, with z along the normal. Moments are Hirshfeld's. A small v is a vacancy.", "notes": ["HSE06 suits metals poorly, so its formation energies that rest on metallic Pt are less sure, though the levels don't rest on that. In HSE06, r²SCAN+rVV10 and rev-vdW-DF2 that metal has a cohesion of about 4.9, 6.1 and 5.9 eV an atom.", "In HSE06 and r²SCAN+rVV10 neutral Nb_i is metastable, since the same atoms are lower as another defect, which is described at the end. No barrier between them was calculated, and no other neutral value is of that form.", "In HSE06 the level to the charge +2 lies well inside the valence band, and isn't listed.", "In HSE06 the level to the charge -2 lies well inside the conduction band, and isn't listed.", "In HSE06 the charge -1 is stable over less than 0.15 eV, which is within the method's error."], "host_values": {"lattice_constants_Å": {"HSE06": [3.692], "r²SCAN+rVV10": [3.684], "rev-vdW-DF2": [3.719]}, "bonds_in_HSE06_Å": {"Pt–Se": [2.5]}, "band_gap_eV": {"HSE06": 1.98, "screened hybrid": 2.47, "r²SCAN+rVV10": 1.57, "rev-vdW-DF2": 1.3, "r²SCAN+rVV10 with spin–orbit coupling": 1.4, "G₀W₀ from r²SCAN, on HSE06's structure": 2.35}, "valence_band_from_the_vacuum_eV": {"HSE06": -6.13, "screened hybrid": -6.44, "r²SCAN+rVV10": -5.95, "rev-vdW-DF2": -5.86, "r²SCAN+rVV10 with spin–orbit coupling": -5.75}, "static_screening_length_in_r²SCAN+rVV10_Å": 45.9, "formation_energy_eV_per_formula_unit": {"HSE06": -1.55, "r²SCAN+rVV10": -1.06, "rev-vdW-DF2": -0.88}}, "formation_energy_when_neutral_eV": {"caution": "Some of these results are doubtful; see the notes after them.", "from bcc Nb": {"HSE06": 0.56, "r²SCAN+rVV10": 0.69, "rev-vdW-DF2": 0.79}, "notes_on_the_results": {"caution": ["The defect overlaps its images, so this value depends on the cell's size. In r²SCAN+rVV10 it moves by +0.13 eV from Γ to the zone's boundary. At the charge 0 the same atoms were 0.1 eV lower as another defect, in HSE06, which isn't counted."]}}, "energy_released_as_the_free_neutral_atom_joins_the_sheet_eV": {"HSE06": 5.59, "r²SCAN+rVV10": 6.07, "rev-vdW-DF2": 6.56}, "charge_with_the_Fermi_level_at_mid_gap": {"HSE06": "0", "screened hybrid": "+1 or 0", "r²SCAN+rVV10": "+1 or 0", "rev-vdW-DF2": "+1 or 0"}, "charges_stable_within_the_gap": {"HSE06": [1, 0, -1], "screened hybrid": [1, 0, -1]}, "charge_transition_levels": [{"transition": "(+1/0)", "caution": "Some of these results are doubtful; see the notes after them.", "from_the_vacuum_eV": {"HSE06": -5.25, "screened hybrid": -5.24, "r²SCAN+rVV10": -5.21, "rev-vdW-DF2": -5.18, "r²SCAN+rVV10 with spin–orbit coupling": -5.21}, "above_the_valence_band_eV": {"HSE06": 0.88, "screened hybrid": 1.2, "r²SCAN+rVV10": 0.75, "rev-vdW-DF2": 0.68, "r²SCAN+rVV10 with spin–orbit coupling": 0.54}, "below_the_conduction_band_eV": {"HSE06": 1.1, "screened hybrid": 1.27, "r²SCAN+rVV10": 0.83, "rev-vdW-DF2": 0.62, "r²SCAN+rVV10 with spin–orbit coupling": 0.85}, "notes_on_the_results": {"caution": ["At the charge 0 the same atoms were 0.1 eV lower as another defect, in HSE06, which isn't counted."]}}, {"transition": "(0/-1)", "caution": "Some of these results are doubtful; see the notes after them.", "from_the_vacuum_eV": {"HSE06": -4.17, "screened hybrid": -4.26, "r²SCAN+rVV10": -4.3, "rev-vdW-DF2": -4.41, "r²SCAN+rVV10 with spin–orbit coupling": -4.28}, "above_the_valence_band_eV": {"HSE06": 1.96, "screened hybrid": 2.19, "r²SCAN+rVV10": 1.65, "rev-vdW-DF2": 1.45, "r²SCAN+rVV10 with spin–orbit coupling": 1.47}, "below_the_conduction_band_eV": {"HSE06": 0.02, "screened hybrid": 0.29, "r²SCAN+rVV10": -0.08, "rev-vdW-DF2": -0.14, "r²SCAN+rVV10 with spin–orbit coupling": -0.08}, "notes_on_the_results": {"caution": ["At the charge 0 the same atoms were 0.1 eV lower as another defect, in HSE06, which isn't counted."]}}], "agreement_of_the_methods": "HSE06, r²SCAN+rVV10 and rev-vdW-DF2 agree on the sign of the formation energy from the elements, and span 0.23 eV, or 29% of the largest. HSE06, screened hybrid, r²SCAN+rVV10 and rev-vdW-DF2 agree on its charge at mid-gap, though a level lies close to there. From the vacuum, the 4 functionals' (+1/0) levels span 0.07 eV, or 4% of HSE06's gap. From the vacuum, the 4 functionals' (0/-1) levels span 0.24 eV, or 12% of HSE06's gap.", "states": [{"charge": 1, "method": "HSE06", "net_spin_μB": 0, "structure": "One Pt lies 1.82 Å along the normal and 0.72 Å sideways from a site of Pt, with 2 Se at 2.39 Å and 1 Nb at 2.45 Å. From it, that site's other neighbours are 4 Se at 3.12, 3.30 and 4.33 (×2) Å. One Nb lies 0.23 Å along the normal and 0.56 Å sideways from a site of Pt, with 3 Pt at 2.45 and 3.19 (×2) Å and 4 Se at 2.46 (×2), 2.50 and 2.72 Å.", "Bader_charges_e": ["Pt -0.27", "Nb +1.79"], "one_electron_levels_in_the_gap_eV": {"HSE06": ["0.04: filled, 72% on Se, 24% on Pt", "1.58: empty, 47% on Se, 33% on Pt, 20% on Nb", "1.76: empty, 47% on Se, 28% on Pt, 25% on Nb", "1.84: empty, 58% on Se, 38% on Pt"], "r²SCAN+rVV10 with spin–orbit coupling": ["0.99 (×2): empty", "1.10 (×2): empty", "1.21 (×2): empty", "1.31 (×2): empty"]}, "charge_correction_eV": 0.75, "nearest_atoms": ["Pt -0.55 -0.32 -1.93", "Nb 0.55 0.32 0.16", "Se -1.65 -0.95 1.11", "Se 0.15 -2.59 -1.73", "Se -2.17 1.43 -1.73", "Se 2.01 -1.18 1.45", "Se -0.02 2.33 1.45", "Se 2.13 1.23 -1.55", "Pt 3.73 0.04 0.01", "Pt 1.90 3.21 0.01", "Se -3.60 -2.08 -1.40", "Pt -1.73 -3.17 -0.14", "Pt -3.61 0.09 -0.14", "Pt -1.81 3.28 -0.09", "Pt 1.94 -3.21 -0.09"]}, {"charge": 0, "method": "HSE06", "net_spin_μB": 1, "structure": "One Pt lies 1.89 Å along the normal and 0.74 Å sideways from a site of Pt, with 2 Se at 2.38 Å and 1 Nb at 2.44 Å. From it, that site's other neighbours are 4 Se at 3.10, 3.46, 4.20 and 4.58 Å. One Nb lies 0.29 Å along the normal and 0.37 Å sideways from a site of Pt, with 3 Pt at 2.44, 3.33 and 3.51 Å and 5 Se at 2.49, 2.54, 2.62 (×2) and 3.19 Å. The sheet bends by 0.1 Å across the cell.", "largest_moments_μB": ["Nb 0.78"], "Bader_charges_e": ["Pt -0.32", "Nb +1.69"], "one_electron_levels_in_the_gap_eV": {"HSE06": ["0.14: up, filled, 72% on Se, 28% on Pt", "0.25: up, filled, 62% on Se, 34% on Pt", "0.67: up, filled, 50% on Nb, 35% on Se, 15% on Pt", "1.81: up, empty, 50% on Se, 35% on Pt, 15% on Nb", "0.14: down, filled, 72% on Se, 27% on Pt", "0.27: down, filled, 62% on Se, 35% on Pt", "1.87: down, empty, 54% on Se, 36% on Pt, 10% on Nb"], "r²SCAN+rVV10 with spin–orbit coupling": ["0.07 (×2): filled", "0.21 (×2): filled", "0.71: filled", "1.17: empty", "1.22: empty", "1.30: empty", "1.34: empty"]}, "nearest_atoms": ["Pt -0.50 -0.15 -1.98", "Nb 0.50 0.15 0.23", "Se -2.14 1.57 -1.76", "Se 0.20 -2.40 -1.67", "Se -1.73 -0.86 1.18", "Se 2.20 -1.05 1.60", "Se 0.13 2.43 1.28", "Se 2.14 1.36 -1.40", "Pt 3.83 0.22 0.08", "Pt 2.01 -3.01 -0.01", "Se -3.54 -1.92 -1.40", "Pt -3.57 0.25 -0.15", "Pt -1.69 -3.02 -0.12", "Pt 2.01 3.45 -0.02", "Pt -1.72 3.43 -0.13"], "next_states_found": [{"higher_by_eV": {"HSE06": 0.17}, "net_spin_μB": 1, "structure": "One Pt lies 1.84 Å along the normal and 0.80 Å sideways from a site of Pt, with 2 Se at 2.38 Å and 1 Nb at 2.48 Å. From it, that site's other neighbours are 4 Se at 3.23, 3.29, 4.33 and 4.39 Å. One Nb lies 0.20 Å along the normal and 0.58 Å sideways from a site of Pt, with 4 Se at 2.45 (×2), 2.50 and 2.76 Å and 3 Pt at 2.48, 3.17 and 3.20 Å."}, {"higher_by_eV": {"HSE06": 0.34}, "net_spin_μB": 1, "structure": "One Pt lies 1.84 Å along the normal and 0.74 Å sideways from a site of Pt, with 2 Se at 2.38 and 2.40 Å and 1 Nb at 2.46 Å. From it, that site's other neighbours are 4 Se at 3.08, 3.28 and 4.33 (×2) Å. One Nb lies 0.17 Å along the normal and 0.63 Å sideways from a site of Pt, with 4 Se at 2.46 (×3) and 2.80 Å and 3 Pt at 2.46, 3.06 and 3.15 Å. The sheet bends by 0.2 Å across the cell."}]}, {"charge": -1, "method": "HSE06", "net_spin_μB": 2, "structure": "One Pt lies 1.89 Å along the normal and 0.80 Å sideways from a site of Pt, with 2 Se at 2.35 and 2.38 Å and 1 Nb at 2.50 Å. From it, that site's other neighbours are 4 Se at 3.17, 3.42, 4.16 and 4.67 Å. One Nb lies 0.28 Å along the normal and 0.45 Å sideways from a site of Pt, with 5 Se at 2.46, 2.52, 2.59, 2.65 and 3.15 Å and 3 Pt at 2.50, 3.26 and 3.43 Å. The sheet bends by 0.2 Å across the cell.", "largest_moments_μB": ["Nb 1.00", "Pt 0.15", "Pt 0.13", "Se 0.10", "Se 0.10", "Pt 0.06"], "Bader_charges_e": ["Pt -0.36", "Nb +1.63"], "one_electron_levels_in_the_gap_eV": {"HSE06": ["0.24: up, filled, 65% on Se, 34% on Pt", "0.30: up, filled, 58% on Se, 38% on Pt", "0.87: up, filled, 52% on Nb, 32% on Se, 16% on Pt", "1.41: up, filled, 49% on Se, 33% on Pt, 18% on Nb", "0.26: down, filled, 66% on Se, 33% on Pt", "0.35: down, filled, 58% on Se, 39% on Pt"], "r²SCAN+rVV10 with spin–orbit coupling": ["0.16 (×2): filled", "0.28: filled", "0.31: filled", "0.86: filled", "1.07: filled", "1.35 (×2): empty"]}, "charge_correction_eV": 0.76, "nearest_atoms": ["Pt -0.57 -0.13 -1.99", "Nb 0.57 0.13 0.22", "Se -2.16 1.59 -1.79", "Se 0.19 -2.36 -1.66", "Se -1.71 -0.83 1.16", "Se 2.22 -1.02 1.65", "Se 0.14 2.39 1.24", "Se 2.15 1.38 -1.41", "Pt 3.82 0.24 0.09", "Pt 2.00 -2.98 0.00", "Se -3.54 -1.90 -1.40", "Pt -3.57 0.27 -0.16", "Pt -1.70 -3.00 -0.12", "Pt 2.01 3.47 -0.03", "Pt -1.73 3.46 -0.16"], "next_states_found": [{"higher_by_eV": {"HSE06": 0.18}, "net_spin_μB": 0, "structure": "One Pt lies 1.88 Å along the normal and 0.74 Å sideways from a site of Pt, with 2 Se at 2.37 and 2.42 Å and 1 Nb at 2.46 Å. From it, that site's other neighbours are 4 Se at 3.08, 3.24, 4.31 and 4.35 Å. One Nb lies 0.80 Å sideways from a site of Pt, with 4 Se at 2.44, 2.48, 2.52 and 2.93 Å and 3 Pt at 2.46, 2.94 and 3.07 Å. Of the host's atoms, these have drawn apart: Pt–Se from 2.50 to 3.32 Å. The sheet bends by 0.2 Å across the cell."}, {"higher_by_eV": {"HSE06": 0.43}, "net_spin_μB": 2, "structure": "One Pt lies 1.89 Å along the normal and 0.80 Å sideways from a site of Pt, with 4 Se at 2.38, 2.45, 2.53 and 2.56 Å and 1 Nb at 2.73 Å. From it, that site's other neighbours are 3 Se at 3.24, 4.17 and 4.85 Å. One Se lies 0.48 Å outwards and 0.97 Å sideways from a site of Se, with 3 Pt at 2.51 (×2) and 2.53 Å. From it, that site's other neighbours are 1 Pt at 3.58 Å. One Nb lies 0.30 Å along the normal and 0.74 Å sideways from a site of Pt, with 5 Se at 2.43, 2.48 (×2), 2.71 and 3.25 Å and 4 Pt at 2.73, 2.99, 3.20 and 3.52 Å. Those two sites are 4.46 Å apart. Of the host's atoms, these have drawn apart: Pt–Se from 2.50 to 3.37 Å. The sheet bends by 0.3 Å across the cell."}]}], "lowest_neutral_shapes_of_the_search": [{"method": "r²SCAN+rVV10, roughly, in the small cell", "above_the_lowest_eV": 0.0, "net_spin_μB": 1, "structure": "One Pt lies 1.89 Å along the normal and 0.62 Å sideways from a site of Pt, with 3 Se at 2.37, 2.39 and 2.92 Å and 1 Nb at 2.46 Å. From it, that site's other neighbours are 3 Se at 3.51, 4.15 and 4.60 Å. One Nb lies 0.34 Å along the normal and 0.42 Å sideways from a site of Pt, with 3 Pt at 2.46, 3.26 and 3.44 Å and 5 Se at 2.47, 2.53, 2.60 (×2) and 3.19 Å."}, {"method": "r²SCAN+rVV10, roughly, in the small cell", "above_the_lowest_eV": 0.02, "net_spin_μB": 1, "structure": "One Pt lies 1.83 Å along the normal and 0.75 Å sideways from a site of Pt, with 2 Se at 2.37 Å and 1 Nb at 2.49 Å. From it, that site's other neighbours are 4 Se at 3.13, 3.32, 4.35 and 4.40 Å. One Nb lies 0.25 Å along the normal and 0.58 Å sideways from a site of Pt, with 4 Se at 2.44, 2.46, 2.50 and 2.75 Å and 3 Pt at 2.49, 3.15 and 3.20 Å."}, {"method": "r²SCAN+rVV10, roughly, in the small cell", "above_the_lowest_eV": 0.32, "net_spin_μB": 1, "structure": "One Pt lies 1.67 Å along the normal and 0.64 Å sideways from a site of Pt, with 4 Se at 2.41, 2.43, 2.53 and 2.59 Å and 1 Nb at 2.76 Å. From it, that site's other neighbours are 3 Se at 3.21, 4.34 and 4.48 Å. One Se lies 0.36 Å outwards and 1.03 Å sideways from a site of Se, with 3 Pt at 2.50 (×2) and 2.59 Å. From it, that site's other neighbours are 1 Pt at 3.59 Å. One Nb lies 0.67 Å along the normal and 0.77 Å sideways from a site of Pt, with 5 Se at 2.48 (×2), 2.51, 2.65 and 2.76 Å and 3 Pt at 2.76, 2.97 and 3.04 Å. Those two sites are 4.46 Å apart. Of the host's atoms, these have drawn apart: Pt–Se from 2.51 to 3.45 Å."}, {"method": "r²SCAN+rVV10, roughly, in the small cell", "above_the_lowest_eV": 0.92, "net_spin_μB": 1, "structure": "One Pt lies 0.53 Å from the sheet's middle plane, in a hollow, with 4 Se at 2.40, 2.43, 2.49 and 2.92 Å, 1 Nb at 2.50 Å and 2 Pt at 2.56 and 2.80 Å. One Nb lies 0.51 Å along the normal and 0.72 Å sideways from a site of Pt, with 5 Se at 2.44, 2.47, 2.51, 2.73 and 3.15 Å and 4 Pt at 2.50, 3.05, 3.28 and 3.52 Å. From it, that site's other neighbours are 1 Se at 3.93 Å. Of the host's atoms, these have drawn apart: Pt–Se from 2.51 to 3.74 Å. The sheet bends by 0.2 Å across the cell."}], "the_same_neutral_atoms_as_another_defect": {"lower_by_eV": {"HSE06": 0.06, "r²SCAN+rVV10": 0.2}, "method": "HSE06", "net_spin_μB": 1, "structure": "One Pt lies 0.27 Å outwards and 0.46 Å sideways from a site of Se, with 1 Se at 2.35 Å, 2 Pt at 2.55 Å and 1 Nb at 2.60 Å. One Se lies 1.77 Å outwards and 1.30 Å sideways from a site of Se, with 1 Pt at 2.35 Å and 1 Nb at 2.47 Å. One Nb lies 0.69 Å along the normal and 0.13 Å sideways from a site of Pt, with 6 Se at 2.47, 2.60 (×2), 2.68, 2.70 and 2.78 Å and 1 Pt at 2.60 Å. Those two sites are 2.49 Å apart. The sheet bends by 0.2 Å across the cell."}, "run_times": ["r²SCAN+rVV10 single point in our DFT code (36 atoms): 16 s on 4 vCPUs (AMD EPYC).", "r²SCAN+rVV10 rough relaxations of the search, up to eight in turn, in our DFT code, 22 runs (37 atoms): 92 to 2,083 s each on 4 vCPUs (AMD EPYC 9755).", "relaxations with a learned potential, and not DFT (37 atoms): 3 s on one shared H100.", "r²SCAN+rVV10 single point in our DFT code, 7 runs (75 to 76 atoms): 33 to 219 s each on 16 vCPUs (AMD EPYC, AMD EPYC 9755).", "r²SCAN+rVV10 relaxation in our DFT code, 16 runs (76 atoms): 173 to 831 s each on 16 vCPUs (AMD EPYC 9755).", "HSE06 single point in our DFT code (75 atoms): 15 s on one H200.", "HSE06 relaxation in our DFT code, 19 runs (76 atoms): 11 to 42 s each on one H100.", "r²SCAN+rVV10 search for a lower electronic state in our DFT code, 8 runs (76 atoms): 358 to 670 s each on 16 vCPUs (AMD EPYC 9755, Intel Xeon 6975P-C).", "HSE06 search for a lower electronic state in our DFT code, 7 runs (76 atoms): 26 to 38 s each on one H100.", "screened hybrid single point in our DFT code (75 atoms): 23 s on one H200.", "screened hybrid single point with a search for a lower electronic state in our DFT code, 5 runs (76 atoms): 41 to 108 s each on one H100.", "rev-vdW-DF2 single point in our DFT code (75 atoms): 21 s on 16 vCPUs (AMD EPYC).", "rev-vdW-DF2 relaxation with a search for a lower electronic state in our DFT code, 5 runs (76 atoms): 76 to 372 s each on 16 vCPUs (AMD EPYC 9755).", "r²SCAN+rVV10 spin–orbit single point in our DFT code (75 atoms): 12 s on one H100.", "r²SCAN+rVV10 spin–orbit single point with a search for a lower electronic state in our DFT code, 5 runs (76 atoms): 19 to 59 s each on one H100."]}